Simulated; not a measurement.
{"formula": "Fr2RbInI6", "space_group": "Fm-3m", "property": "electric field gradients and quadrupole couplings", "method": {"name": "r²SCAN+rVV10", "program": "dft", "known_error": "In our tests on 74 crystals, 83 quadrupole couplings of various elements lay typically 10% from the measured ones, and within 25% four times in five, though small ones can be far off."}, "notes": ["The gradients are for atoms at rest. Vzz is the tensor's principal value of largest size. A coupling is the size of eQVzz/h, for the isotope's tabulated quadrupole moment Q (Stone, IAEA, INDC(NDS)-0833, 2021).", "Spin–orbit coupling is left out, which can move the gradients at and beside In and I. In our tests it moved some heavy elements' by next to nothing, and Bi's in Bi₂Se₃ by over half.", "The remaining notes are on the crystal's structure and ground state.", "Nearly all the compounds of Fr from which the hull is built are copies of like elements' compounds, so a missing competing phase is likelier than usual.", "The gap of a halide in r²SCAN+rVV10 is typically 25 to 35% too narrow, by our tests.", "With spin–orbit coupling a gap in r²SCAN+rVV10 is usually too narrow, so it needn't be nearer the real one than the gap without."], "structure": {"cell": {"a": 12.544}, "sites": [["Fr", "8c", 0.25, 0.25, 0.25], ["Rb", "4a", 0, 0, 0], ["In", "4b", 0.5, 0.5, 0.5], ["I", "24e", 0.269, 0, 0]], "relaxed_in": "r²SCAN+rVV10", "starting_structure": "a guess, made by putting other elements into another crystal's structure, with its cell estimated from like compounds, by learned potentials and a fit to DFT's volumes"}, "values": {"sites": {"Fr": {"Vzz_1e21_V_per_m2": 0.0}, "Rb": {"Vzz_1e21_V_per_m2": 0.0}, "In": {"Vzz_1e21_V_per_m2": 0.0}, "I": {"Vzz_1e21_V_per_m2": 35.4, "asymmetry": 0.0, "Vzz_axis": "along ⟨100⟩ (towards a neighbouring In)", "isotope": "127I", "quadrupole_coupling_size_MHz": 590, "highest_NQR_line_MHz": 177}}}, "ground_state": {"method": "r²SCAN+rVV10", "program": "dft", "energy_above_hull_meV_per_atom": 55, "magnetic_order": "none"}, "notes_on_the_results": {"notes": ["Among the atoms of I, Vzz lies along 3 different directions.", "By Löwdin's projections, I's p orbital along the axis of Vzz holds 1.63 electrons, and the two across it 1.93 each on average. These counts move charge from anions to cations, so they compare only between sites with like neighbours, and to about 0.03 electron. In our tests such counts followed large changes of a gradient, but not always those of about 10%."]}, "run_times": {"this_property": ["r²SCAN+rVV10 single point with electric field gradients (10 atoms, 5×5×5 k-mesh): 75 s on 4 vCPUs (Intel Xeon).", "r²SCAN+rVV10 single point (10 atoms, 5×5×5 k-mesh): 86 s on 4 vCPUs (Intel Xeon).", "Together these used 11 vCPU-minutes."]}}